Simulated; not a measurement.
{"series": "A free film of monoclinic (P2₁/c) ZrO2 with (110) faces, 8 layers of cations thick, at its crystal's own lattice, with n × (HCl taken up) on each face of the cell", "what_changes": "the number n", "about": "These values are gathered from the members' own records, and the series may have further members that aren't given here. A pair of members is compared in the methods that have both. The methods disagree on it if two put it in opposite orders, each by more than any stated margin, and it's otherwise too close to tell if one is within that margin. Signs are counted likewise. A percentage is null where the mean size is within the margin. Agreement between methods doesn't show that they're right.", "quantities": [{"quantity": "the mean surface energy of its two faces, against free HCl at 0 K, in J/m²", "methods_and_checks": ["Single points, in VASP unless another code is named, on r²SCAN+rVV10 structures that the learned potential PET-MAD searched, at 0 K with static nuclei. One-shot HSE06 is HSE06's energy and levels on r²SCAN+rVV10's orbitals, without self-consistency. It hasn't been checked against measurements. A search with twice the effort, from another seed, found a lower form, by over 0.02 J/m², in 3 of 34 films with an ending or moved ions that keep their phase. The largest gain was 0.09 J/m², or 8% of their mean surface energy. The records give the forms so found, but a film with no such start may have missed as much."], "members": [{"member": "n = 1", "r²SCAN+rVV10": 0.708, "r²SCAN": 0.553, "PBEsol": 0.5, "LDA": 0.57, "one-shot HSE06": 0.471}, {"member": "n = 3", "r²SCAN+rVV10": -0.293, "r²SCAN": -0.263, "PBEsol": -0.318, "LDA": -0.577, "one-shot HSE06": -0.185}], "agreement": {"margin": 0.02, "all methods": {"on_each_member's_sign": {"agree": 2, "disagree": 0}, "on_each_pair's_order": {"agree": 1, "disagree": 0}}, "r²SCAN against r²SCAN+rVV10": {"on_each_member's_sign": {"agree": 2, "disagree": 0}, "on_each_pair's_order": {"agree": 1, "disagree": 0}, "mean_difference": -0.0625, "mean_absolute_difference_as_percent_of_the_mean_size": 18.5, "mean_absolute_difference_in_changes_between_members_as_percent_of_their_mean_size": 18.5}, "PBEsol against r²SCAN+rVV10": {"on_each_member's_sign": {"agree": 2, "disagree": 0}, "on_each_pair's_order": {"agree": 1, "disagree": 0}, "mean_difference": -0.116, "mean_absolute_difference_as_percent_of_the_mean_size": 23.3, "mean_absolute_difference_in_changes_between_members_as_percent_of_their_mean_size": 18.3}, "LDA against r²SCAN+rVV10": {"on_each_member's_sign": {"agree": 2, "disagree": 0}, "on_each_pair's_order": {"agree": 1, "disagree": 0}, "mean_difference": -0.211, "mean_absolute_difference_as_percent_of_the_mean_size": 42.2, "mean_absolute_difference_in_changes_between_members_as_percent_of_their_mean_size": 14.6}, "one-shot HSE06 against r²SCAN+rVV10": {"on_each_member's_sign": {"agree": 2, "disagree": 0}, "on_each_pair's_order": {"agree": 1, "disagree": 0}, "mean_difference": -0.0645, "mean_absolute_difference_as_percent_of_the_mean_size": 34.5, "mean_absolute_difference_in_changes_between_members_as_percent_of_their_mean_size": 34.5}}}, {"quantity": "the film's energy over the compound's usual crystal, against free HCl at 0 K, in meV per cation", "methods_and_checks": ["Single points, in VASP unless another code is named, on r²SCAN+rVV10 structures that the learned potential PET-MAD searched, at 0 K with static nuclei. One-shot HSE06 is HSE06's energy and levels on r²SCAN+rVV10's orbitals, without self-consistency. It hasn't been checked against measurements. A search with twice the effort, from another seed, found a lower form, by over 0.02 J/m², in 3 of 34 films with an ending or moved ions that keep their phase. The largest gain was 0.09 J/m², or 8% of their mean surface energy. The records give the forms so found, but a film with no such start may have missed as much."], "members": [{"member": "n = 1", "r²SCAN+rVV10": 212.8, "r²SCAN": 166.3, "PBEsol": 150.3, "LDA": 171.4, "one-shot HSE06": 141.7}, {"member": "n = 3", "r²SCAN+rVV10": -88.0, "r²SCAN": -79.0, "PBEsol": -95.5, "LDA": -173.5, "one-shot HSE06": -55.8}], "agreement": {"margin": 3.0, "all methods": {"on_each_member's_sign": {"agree": 2, "disagree": 0}, "on_each_pair's_order": {"agree": 1, "disagree": 0}}, "r²SCAN against r²SCAN+rVV10": {"on_each_member's_sign": {"agree": 2, "disagree": 0}, "on_each_pair's_order": {"agree": 1, "disagree": 0}, "mean_difference": -18.8, "mean_absolute_difference_as_percent_of_the_mean_size": 18.5, "mean_absolute_difference_in_changes_between_members_as_percent_of_their_mean_size": 18.5}, "PBEsol against r²SCAN+rVV10": {"on_each_member's_sign": {"agree": 2, "disagree": 0}, "on_each_pair's_order": {"agree": 1, "disagree": 0}, "mean_difference": -35.0, "mean_absolute_difference_as_percent_of_the_mean_size": 23.3, "mean_absolute_difference_in_changes_between_members_as_percent_of_their_mean_size": 18.3}, "LDA against r²SCAN+rVV10": {"on_each_member's_sign": {"agree": 2, "disagree": 0}, "on_each_pair's_order": {"agree": 1, "disagree": 0}, "mean_difference": -63.5, "mean_absolute_difference_as_percent_of_the_mean_size": 42.2, "mean_absolute_difference_in_changes_between_members_as_percent_of_their_mean_size": 14.7}, "one-shot HSE06 against r²SCAN+rVV10": {"on_each_member's_sign": {"agree": 2, "disagree": 0}, "on_each_pair's_order": {"agree": 1, "disagree": 0}, "mean_difference": -19.5, "mean_absolute_difference_as_percent_of_the_mean_size": 34.3, "mean_absolute_difference_in_changes_between_members_as_percent_of_their_mean_size": 34.3}}}, {"quantity": "the film's gap, in eV", "methods_and_checks": ["Single points, in VASP unless another code is named, on r²SCAN+rVV10 structures that the learned potential PET-MAD searched, at 0 K with static nuclei. One-shot HSE06 is HSE06's energy and levels on r²SCAN+rVV10's orbitals, without self-consistency. The crystals' ionisation energies in HSE06, one-shot or self-consistent, against 9 from photoemission on oxides and GaN: 7% off on average (our mark is 10%), and 3 are too large in size; the changes between them are 71% off (mark 50%), and 24 of 27 go the right way. This missed our marks. A search with twice the effort, from another seed, found a lower form, by over 0.02 J/m², in 3 of 34 films with an ending or moved ions that keep their phase. The largest gain was 0.09 J/m², or 8% of their mean surface energy. The records give the forms so found, but a film with no such start may have missed as much. With hydrogen on the faces, the levels depend on which of several nearly tied arrangements is lowest. In 33 of our first 94 watered films with several forms, those within 0.1 eV of each other differed by over 0.5 eV in the vacuum's step, and by up to 1.9 eV, or 30% of an ionisation energy. One-shot gaps are wider than self-consistent ones by 10% in TiO2, 32% in CeO2, and within 5% of them in our other compounds that had both."], "members": [{"member": "n = 1", "r²SCAN+rVV10": 4.14, "one-shot HSE06": 5.3}, {"member": "n = 3", "r²SCAN+rVV10": 3.69, "one-shot HSE06": 4.78}], "agreement": {"margin": 0.05, "one-shot HSE06 against r²SCAN+rVV10": {"on_each_member's_sign": {"agree": 2, "disagree": 0}, "on_each_pair's_order": {"agree": 1, "disagree": 0}, "mean_difference": 1.13, "mean_absolute_difference_as_percent_of_the_mean_size": 28.7, "mean_absolute_difference_in_changes_between_members_as_percent_of_their_mean_size": 15.6}}}, {"quantity": "the crystal's ionisation energy through the film's faces, as their mean, in eV", "methods_and_checks": ["Single points, in VASP unless another code is named, on r²SCAN+rVV10 structures that the learned potential PET-MAD searched, at 0 K with static nuclei. One-shot HSE06 is HSE06's energy and levels on r²SCAN+rVV10's orbitals, without self-consistency. The crystals' ionisation energies in HSE06, one-shot or self-consistent, against 9 from photoemission on oxides and GaN: 7% off on average (our mark is 10%), and 3 are too large in size; the changes between them are 71% off (mark 50%), and 24 of 27 go the right way. This missed our marks. A search with twice the effort, from another seed, found a lower form, by over 0.02 J/m², in 3 of 34 films with an ending or moved ions that keep their phase. The largest gain was 0.09 J/m², or 8% of their mean surface energy. The records give the forms so found, but a film with no such start may have missed as much. With hydrogen on the faces, the levels depend on which of several nearly tied arrangements is lowest. In 33 of our first 94 watered films with several forms, those within 0.1 eV of each other differed by over 0.5 eV in the vacuum's step, and by up to 1.9 eV, or 30% of an ionisation energy. One-shot gaps are wider than self-consistent ones by 10% in TiO2, 32% in CeO2, and within 5% of them in our other compounds that had both."], "members": [{"member": "n = 1", "r²SCAN+rVV10": 8.14, "one-shot HSE06": 8.87}, {"member": "n = 3", "r²SCAN+rVV10": 8.84, "one-shot HSE06": 9.57}], "agreement": {"margin": 0.05, "one-shot HSE06 against r²SCAN+rVV10": {"on_each_member's_sign": {"agree": 2, "disagree": 0}, "on_each_pair's_order": {"agree": 1, "disagree": 0}, "mean_difference": 0.73, "mean_absolute_difference_as_percent_of_the_mean_size": 8.6, "mean_absolute_difference_in_changes_between_members_as_percent_of_their_mean_size": 0.0}}}, {"quantity": "the energy of the change from the bare film, against free HCl at 0 K, in eV for each (HCl taken up)", "methods_and_checks": ["Single points, in VASP unless another code is named, on r²SCAN+rVV10 structures that the learned potential PET-MAD searched, at 0 K with static nuclei. One-shot HSE06 is HSE06's energy and levels on r²SCAN+rVV10's orbitals, without self-consistency. It hasn't been checked against measurements. A search with twice the effort, from another seed, found a lower form, by over 0.02 J/m², in 3 of 34 films with an ending or moved ions that keep their phase. The largest gain was 0.09 J/m², or 8% of their mean surface energy. The records give the forms so found, but a film with no such start may have missed as much."], "members": [{"member": "n = 1", "r²SCAN+rVV10": -2.414, "r²SCAN": -2.258, "PBEsol": -2.1, "LDA": -2.389, "one-shot HSE06": -2.168}, {"member": "n = 3", "r²SCAN+rVV10": -1.607, "r²SCAN": -1.407, "PBEsol": -1.355, "LDA": -1.716, "one-shot HSE06": -1.249}], "agreement": {"margin": 0.03, "all methods": {"on_each_member's_sign": {"agree": 2, "disagree": 0}, "on_each_pair's_order": {"agree": 1, "disagree": 0}}, "r²SCAN against r²SCAN+rVV10": {"on_each_member's_sign": {"agree": 2, "disagree": 0}, "on_each_pair's_order": {"agree": 1, "disagree": 0}, "mean_difference": 0.178, "mean_absolute_difference_as_percent_of_the_mean_size": 8.9, "mean_absolute_difference_in_changes_between_members_as_percent_of_their_mean_size": 5.5}, "PBEsol against r²SCAN+rVV10": {"on_each_member's_sign": {"agree": 2, "disagree": 0}, "on_each_pair's_order": {"agree": 1, "disagree": 0}, "mean_difference": 0.283, "mean_absolute_difference_as_percent_of_the_mean_size": 14.1, "mean_absolute_difference_in_changes_between_members_as_percent_of_their_mean_size": 7.7}, "LDA against r²SCAN+rVV10": {"on_each_member's_sign": {"agree": 2, "disagree": 0}, "on_each_pair's_order": {"agree": 1, "disagree": 0}, "mean_difference": -0.042, "mean_absolute_difference_as_percent_of_the_mean_size": 3.3, "mean_absolute_difference_in_changes_between_members_as_percent_of_their_mean_size": 16.6}, "one-shot HSE06 against r²SCAN+rVV10": {"on_each_member's_sign": {"agree": 2, "disagree": 0}, "on_each_pair's_order": {"agree": 1, "disagree": 0}, "mean_difference": 0.302, "mean_absolute_difference_as_percent_of_the_mean_size": 15.0, "mean_absolute_difference_in_changes_between_members_as_percent_of_their_mean_size": 13.9}}}, {"quantity": "the mean surface stress, in N/m", "methods_and_checks": ["Single points, in VASP unless another code is named, on r²SCAN+rVV10 structures that the learned potential PET-MAD searched, at 0 K with static nuclei. One-shot HSE06 is HSE06's energy and levels on r²SCAN+rVV10's orbitals, without self-consistency. It hasn't been checked against measurements. A search with twice the effort, from another seed, found a lower form, by over 0.02 J/m², in 3 of 34 films with an ending or moved ions that keep their phase. The largest gain was 0.09 J/m², or 8% of their mean surface energy. The records give the forms so found, but a film with no such start may have missed as much."], "members": [{"member": "n = 1", "r²SCAN+rVV10": -0.49}, {"member": "n = 3", "r²SCAN+rVV10": -1.57}]}]}